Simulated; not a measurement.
{"formula": "CoNi3Si4", "space_group": "P2_1/m", "property": "surface energy and work function", "of": {"face": "(1 0 0)", "terminations": ["Si, with CoNi at 0.90 Å beneath it as cut", "Si, with 2 Ni at 0.95 Å beneath it as cut"]}, "method": {"name": "r²SCAN on a slab", "program": "dft", "known_error": "In our r²SCAN tests, work functions were 0.2 eV too low on average and up to 0.7 (37 faces of 16 crystals), and five elements' mean surface energies within 21% of measurement; compounds' are untested."}, "notes": ["The slab has no spin, so any moment that Co or Ni would take up at the face is left out.", "The surface stress is rough: in our test on one face of a metal, it went from 0.8 to 1.9 N/m with the mesh and the thickness.", "The cut breaks 24.4 Ni–Si (2.26 to 2.41 Å), 8.1 Co–Si (2.23 to 2.33 Å), 5.4 Co–Ni (2.64 to 2.66 Å) and 5.4 Ni–Ni (2.64 to 2.65 Å) bonds per nm², for the two new faces together.", "The slab's two sides differ, so its energy and stress are their means, and any pair of numbers is in the order of the terminations.", "The slab is bare and stoichiometric. A learned potential (PET-OMat) chose its cut and starting positions, from which r²SCAN relaxed it, with its middle held. A reconstruction may have been missed, and no other thickness was tried.", "The remaining notes are on the crystal's structure and ground state.", "r²SCAN puts the magnetic metals Cr, Fe and Co too low in energy beside many of their compounds, so one that has been made can seem unstable, most of all where that element is among its competing phases."], "values": {"mean_surface_energy_J_per_m2": 2.63, "work_function_eV": [4.93, 4.94], "mean_tensile_surface_stress_averaged_over_directions_N_per_m": 2.1, "outer_atoms_move_out_from_slab_middle_A": [{"Si": -0.09}, {"Si": -0.11}]}, "structure": {"cell": {"a": 5.123, "b": 3.259, "c": 11.304, "beta": 90.16}, "sites": [["Co", "2e", 0.0051, 0.25, 0.1546], ["Ni", "2e", 0.0079, 0.25, 0.654], ["Ni", "2e", 0.506, 0.25, 0.0947], ["Ni", "2e", 0.507, 0.25, 0.5963], ["Si", "2e", 0.1712, 0.25, 0.9612], ["Si", "2e", 0.1805, 0.25, 0.4609], ["Si", "2e", 0.6812, 0.25, 0.2866], ["Si", "2e", 0.691, 0.25, 0.7926]], "relaxed_in": "r²SCAN", "starting_structure": "an ordered model of a disordered alloy, made by putting other elements into a structure from the Materials Project or the Crystallography Open Database and relaxing it with the learned potential PET-OMat", "slab": {"atoms": 32, "thickness_A": 10.2, "surface_cell": {"a": 3.26, "b": 11.3, "gamma": 90.0}}}, "ground_state": {"method": "r²SCAN", "program": "dft", "energy_above_hull_meV_per_atom": 9, "magnetic_order": "none"}, "notes_on_the_results": {"notes": ["Another cut of this face gives 2.49 J/m², as the mean of its two sides.", "Another cut of this face gives 2.74 J/m²."]}, "run_times": {"this_property": ["The learned potential PET-OMat, first guess at the structure, which DFT may not use (16 atoms): 9 s on 4 vCPUs (Intel Xeon).", "The learned potential PET-OMat, screening and relaxations of candidate slabs, 3 runs (at most 112 atoms): from 51 s (1 face) to 4.9 min (15 faces) on 16 vCPUs (AMD EPYC), summing to 7.2 min.", "r²SCAN relaxation in a fixed cell, 5 runs (cell with vacuum): from 44 s (32 atoms, 48 k-points, 5 steps) to 2.6 min (64 atoms, 24 k-points, 6 steps) on 16 vCPUs, summing to 8.0 min.", "r²SCAN single point, 9 runs: from 30 s (16 atoms, 1,105 k-points) to 3.5 min (64 atoms, 55 k-points, cell with vacuum) on 16 vCPUs (AMD EPYC), summing to 11 min.", "Together these used 7.1 vCPU-hours.", "These runs were for 5 cuts of its faces together."]}}